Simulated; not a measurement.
{"formula": "CeScS3", "space_group": "Cmcm", "property": "electric field gradients and quadrupole couplings", "method": {"name": "r²SCAN", "program": "dft", "known_error": "In our tests on 74 crystals, none a known magnet or with a U, 83 quadrupole couplings lay typically 10% from the measured ones, but small ones can be far off, and in four salts with nearly degenerate d orbitals Fe's Mössbauer splittings were mostly 1.6 to 3 times too large."}, "notes": ["The gradients are for atoms at rest. Vzz is the tensor's principal value of largest size. A coupling is the size of eQVzz/h, for the isotope's tabulated quadrupole moment Q (Stone, IAEA, INDC(NDS)-0833, 2021). A site's number counts its element's sites in the structure's order.", "Spin–orbit coupling is left out, which can move the gradients at and beside Ce. In our tests it moved some heavy elements' by next to nothing, and Bi's in Bi₂Se₃ by over half.", "The gradients are those of the magnetic state, whose order, uneven filling of the orbitals or slight distortion can give a site a gradient or an asymmetry that the structure's symmetry forbids. Where it makes a site's atoms differ, the largest is given. An NQR line leaves out the hyperfine field of that order, which would split it.", "The remaining notes are on the crystal's structure and ground state.", "r²SCAN leaves the 4f electron of trivalent Ce at the Fermi level, which can make an insulator a metal. A partly filled 4f shell has several states in r²SCAN, and a calculation can end in one that is up to 0.1 eV per atom above the lowest.", "r²SCAN can give a metal moments that are too large, or that the real one lacks, and can choose the wrong order."], "caution": "Some of these results are doubtful; see the notes after them.", "structure": {"cell": {"a": 3.828, "b": 12.257, "c": 9.312}, "sites": [["Ce", "4c", 0, 0.2541, 0.25], ["Sc", "4a", 0, 0, 0], ["S", "4c", 0, 0.9225, 0.25], ["S", "8f", 0, 0.3616, 0.5589]], "relaxed_in": "r²SCAN", "starting_structure": "a guess, made by putting other elements into another crystal's structure, and relaxing or resizing it with learned potentials"}, "values": {"sites": {"Ce": {"Vzz_1e21_V_per_m2": null}, "Sc": {"Vzz_1e21_V_per_m2": -1.78, "asymmetry": 0.41, "Vzz_axis": "towards a neighbouring S", "isotope": "45Sc", "quadrupole_coupling_size_MHz": 9.49, "highest_NQR_line_MHz": 2.0}, "S1": {"Vzz_1e21_V_per_m2": 1.73, "asymmetry": 0.76, "isotope": "33S", "quadrupole_coupling_size_MHz": 2.9, "highest_NQR_line_MHz": 1.58}, "S2": {"Vzz_1e21_V_per_m2": -2.36, "asymmetry": 0.34, "isotope": "33S", "quadrupole_coupling_size_MHz": 3.96, "highest_NQR_line_MHz": 2.02}}}, "ground_state": {"method": "r²SCAN", "program": "dft", "energy_above_hull_meV_per_atom": 0, "magnetic_order": "ferromagnetic", "kind_of_order_is_decided_in_this_method": false}, "notes_on_the_results": {"notes": ["In 10²¹ V/m², Vzz comes out as −6.28 (asymmetry 0.43) at Ce. That isn't given as a value, since the f shell may be partly filled, and this calculation can't be relied on for which of its orbitals are filled.", "At S1 and S2, a coarser mesh of k-points may change the gradient by up to a quarter, or by 0.04 × 10²¹ V/m² where it is small.", "The remaining notes are on the crystal's structure and ground state.", "The magnetic order is undecided, since the lowest states are too close to rank with confidence.", "The ground state's bands, in r²SCAN, touch or overlap only slightly, and that functional can close a real gap."]}, "run_times": {"this_property": ["r²SCAN single point with electric field gradients, 2 runs (40 atoms, spin-polarised): 31 min (60 k-points) and 90 min (120 k-points) on 32 vCPUs (Intel Xeon).", "r²SCAN single point with electric field gradients, with its SCF unconverged, 2 runs (40 atoms, 60 k-points, spin-polarised): 17 to 52 min each on 16 vCPUs (Intel Xeon).", "Together these used 83 vCPU-hours."]}}